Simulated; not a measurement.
{"formula": "Nb2BAs", "space_group": "P6_3/mmc", "property": "orbital make-up of the electronic states", "method": {"name": "r²SCAN, with Löwdin's projections of the states", "program": "our DFT code", "known_error": "In our tests on 61 crystals, our DFT code and VASP agreed within 0.05 eV on a centre and 1 point on a share nine times in ten, but another choice of orbitals often changes a share by 10 to 60% of itself, and typically moves a centre by 0.1 eV, or by 0.3 for an early metal's d and 0.7 for a metal's p."}, "notes": ["Our DFT code projects the states on free atoms' orbitals, made orthogonal by Löwdin's method, and our own script averages over energy, so counts and shares are approximate.", "A shell's centre is the mean energy of the middle 80% of its filled states, over all its element's atoms, and its marks are the means around their 10% and 90% points. Its count includes its share of the bonds, so a formally empty shell has one too.", "Energies are from the Fermi level, and states are counted down to −17 eV. A shell may have gaps between its marks, so its centre is a mean and needn't be a level. Weight in a distant band can pull a mark far out, and the centre too.", "Densities of states are of both spins, and are converged to about 5%, except beside narrow peaks and in dips. Those at the Fermi level are averaged over about 0.1 eV, so beside a steep edge they take in its tail.", "The rest of the states lies in shells that aren't named, such as most elements' outer s, or in no orbital, as between the atoms. Most metals' empty p shells aren't projected on, so their neighbours' counts and shares take in part of that weight."], "values": {"filled_shells": {"Nb 4d": {"electrons_per_atom": 4.1, "centre_eV": -2.94, "lower_mark_eV": -6.9, "upper_mark_eV": -0.7}, "B 2p": {"electrons_per_atom": 2.5, "centre_eV": -2.9, "lower_mark_eV": -4.9, "upper_mark_eV": -1.6}, "As 4s": {"electrons_per_atom": 1.5, "centre_eV": -11.59, "lower_mark_eV": -12.6, "upper_mark_eV": -8.5}, "As 4p": {"electrons_per_atom": 3.5, "centre_eV": -3.62, "lower_mark_eV": -5.7, "upper_mark_eV": -1.4}}, "states_at_the_fermi_level_per_eV_per_atom": 0.29, "mean_states_per_eV_per_atom_in_ranges_from_the_fermi_level": {"−1.5 to 0 eV": 0.39, "−0.3 to 0 eV": 0.31, "0 to 0.3 eV": 0.22, "0 to 1.5 eV": 0.32}, "shares_at_the_fermi_level_percent": {"Nb 4d": 71, "As 4p": 14, "B 2p": 10, "As 4s": 2, "the rest": 3}, "states_at_the_fermi_level_per_eV_per_atom_of_its_element": {"Nb 4d": 0.42, "B 2p": 0.12, "As 4s": 0.019, "As 4p": 0.17}}, "structure": {"cell": {"a": 3.386, "c": 12.003}, "sites": [["Nb", "4f", "1/3", "2/3", 0.6006], ["B", "2a", 0, 0, 0], ["As", "2c", "1/3", "2/3", 0.25]], "relaxed_in": "r²SCAN", "starting_structure": "a calculated one from the Open Quantum Materials Database"}, "ground_state": {"method": "r²SCAN", "program": "our DFT code", "energy_above_hull_meV_per_atom": 22, "magnetic_order": "none"}, "notes_on_the_results": {"notes": ["Within 1.5 eV of the Fermi level the density of states, per eV and atom and averaged over about 0.1 eV, is highest (0.54) at −0.85 eV. Within 1.5 eV of the Fermi level it is lowest (0.19) at +0.30 eV."]}, "run_times": {"this_property": ["Our DFT code, r²SCAN single point with density of states (8 atoms, 432 k-points, 2,904-point k-mesh for the density of states): 26 s on 4 vCPUs (AMD EPYC)."]}}